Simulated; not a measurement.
{"formula": "Dy3ReO7", "space_group": "C222_1", "property": "magnetic ordering temperature, exchange couplings and magnons", "method": {"name": "r²SCAN linear response, with a classical Monte Carlo", "program": "Our DFT code and UppASD 6.0.2"}, "notes": ["The spins are turned slightly, with all the electrons free to relax, and the energy is mapped on E = −Σ J e·e over pairs of unit vectors, so a positive J favours parallel spins.", "The magnons are from linear spin-wave theory without anisotropy.", "The Curie–Weiss temperature is much rougher than an ordering temperature, and can have the wrong sign where couplings compete.", "A coupling's neighbours are the number of such pairs that an atom of its first site has, on average.", "With the same couplings, quantum spins S would have mean-field and Curie–Weiss temperatures (S + 1)/S times as large as these classical ones.", "The values leave out spin–orbit coupling.", "The remaining notes are on the crystal's structure and ground state.", "Dy is calculated as trivalent, with its 4f electrons held in the core, so their moment and levels are left out. Its PAW file is pslibrary's, regenerated with an added f projector that was set by agreement with VASP.", "r²SCAN can choose the wrong magnetic order, or give one to a crystal that really has none."], "caution": "The crystal's structure or ground state is in some doubt; see the notes after the results.", "values": {"neel_temperature_without_4f_moments_K": 55, "mean_field_temperature_without_4f_moments_K": 123, "curie_weiss_temperature_without_4f_moments_K": -96, "model_keeps_the_order": true, "magnon_bandwidth_meV": 38, "fastest_magnon_speed_km_per_s": 19, "slowest_magnon_speed_km_per_s": 5.8, "mean_spins_with_what_they_induce_μB": {"Re": 1.88}, "chief_couplings": [{"pair": "Re–Re", "distance_Å": 3.69, "neighbours": 2, "spins": "opposed", "J_meV": -13.3}, {"pair": "Re–Re", "distance_Å": 6.43, "neighbours": 4, "spins": "parallel", "J_meV": 0.5}, {"pair": "Re–Re", "distance_Å": 7.38, "neighbours": 2, "spins": "parallel", "J_meV": 0.8}, {"pair": "Re–Re", "distance_Å": 7.4, "neighbours": 4, "spins": "opposed", "J_meV": -0.5}]}, "structure": {"cell": {"a": 7.481, "b": 10.454, "c": 7.38}, "sites": [["Dy", "4a", 0.0397, 0, 0], ["Dy", "8c", 0.2316, 0.2681, 0.7576], ["Re", "4a", 0.5021, 0, 0], ["O", "4b", 0, 0.1302, 0.25], ["O", "4b", 0, 0.574, 0.25], ["O", "4b", 0, 0.8635, 0.25], ["O", "8c", 0.174, 0.3703, 0.0391], ["O", "8c", 0.2034, 0.378, 0.4764]], "relaxed_in": "r²SCAN", "starting_structure": "a calculated one from the Materials Project"}, "ground_state": {"method": "r²SCAN", "program": "our DFT code", "energy_above_hull_meV_per_atom": 25, "magnetic_order_without_4f_moments": "antiferromagnetic"}, "notes_on_the_results": {"notes": ["In this calculation it is an insulator. The 4f spins of Dy are left out, since those electrons are held in the core. So these results are for the other spins alone. In the real crystal the 4f spins couple to those, which can change the order, its temperature and its magnons, most where the other spins' own couplings are weak.", "All of one atom's couplings add up to: Re +31.9 meV. In such a sum each counts as positive where it favours this order. The model fades them out between 7 and 14 Å, and each sum is of the faded ones, though the chief couplings are given whole. In the model, parallel spins lie 28 meV per spin above this order, with the structure held.", "In the model this order is stable against every small turn, so no spiral, canting or other order lies lower.", "The response is on a k-mesh of 125 points, with a smearing of 0.05 eV.", "Moments on 4d and 5d elements, here Re, often shrink when they're turned far, which this model leaves out.", "The remaining notes are on the crystal's structure and ground state.", "Learned potentials relaxed some other structures of this formula and put them higher, and DFT didn't calculate them, so one may still be lower.", "Without a U, the gap in r²SCAN of a compound with moments on an open d shell can be several times too narrow.", "The ground state leaves out spin–orbit coupling, which is strong on Re, and can change or remove the moments, and with them the order and any gap."]}, "run_times": {"this_property": ["Our DFT code, r²SCAN single point (22 atoms, 60 k-points, spin-polarised, light settings): 14 s on 16 vCPUs (AMD EPYC).", "Our DFT code, r²SCAN single point with exchange couplings (22 atoms, 5×5×5 k-mesh, spin-polarised): 4.7 min on 16 vCPUs (Intel Xeon).", "UppASD, classical Heisenberg Monte Carlo temperature scan with the model's ground state and spin waves (2 spins and 82 couplings per cell, supercells of some thousands of spins): 95 s on 2 vCPUs (AMD EPYC).", "Together these used 82 vCPU-minutes."]}}